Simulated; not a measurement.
{"formula": "GaTh4Se3", "space_group": "Pm-3m", "property": "Bader charges", "method": {"name": "r²SCAN+rVV10, with Bader's analysis of the density", "program": "our DFT code", "known_error": "In our tests on over 100 crystals, our DFT code's and VASP's mean charges of an element differed by 0.01 e in the median, and by about 0.3 e at most, in perchlorates, where our DFT code's match a calculation with all the electrons."}, "notes": ["Sites are numbered by element in the order of the structure's list, and are given only where an element's atoms differ by 0.05 e or more.", "A Bader charge is not an oxidation state: in a salt it's usually smaller, and in an alloy it also counts how the atoms share the space.", "Our own script averages the atoms' charges, and gives any maximum of the density on a bond between two like atoms of a non-metal or metalloid to those atoms.", "Electrons between the atoms, as in an electride, count as an atom's unless the density has a maximum there.", "The values leave out spin–orbit coupling."], "values": {"mean_charges_e": {"Ga": -1.77, "Th": 1.64, "Se": -1.6}, "charges_of_unlike_sites_e": {"Th1": 1.71, "Th2": 1.62}, "mean_basin_volumes_Å3": {"Ga": 29.2, "Th": 24.7, "Se": 28.1}}, "structure": {"cell": {"a": 5.968}, "sites": [["Ga", "1a", 0, 0, 0], ["Th", "1b", 0.5, 0.5, 0.5], ["Th", "3d", 0.5, 0, 0], ["Se", "3c", 0, 0.5, 0.5]], "relaxed_in": "r²SCAN+rVV10", "starting_structure": "a calculated one from the Alexandria database"}, "ground_state": {"method": "r²SCAN+rVV10", "program": "our DFT code", "energy_above_hull_meV_per_atom": 0, "magnetic_order": "none"}, "run_times": {"this_property": ["Our DFT code, r²SCAN+rVV10 single point with Bader charges (8 atoms, 500 k-points): 30 s on 4 vCPUs (Intel Xeon)."]}}